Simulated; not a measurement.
{"material": "amorphous Y₀.₈B₀.₂O₁.₀₉N₀.₂₇ on GaN", "family": "amorphous insulators on GaN and silicon carbide", "design": {"channel": "GaN", "host": "Y", "guest": "B", "share": 0.2, "nitrogen": 0.2}, "what": "one cell of amorphous Y₀.₈B₀.₂O₁.₀₉N₀.₂₇", "formula": "Y35B9N12O48", "method": "Quenched from the melt with the learned potential PET-MAD, which also gave the vibrations, and relaxed with its cell in r²SCAN (our DFT code). The gap with vibrations is from one snapshot, so its difference from the gap at rest is noisy. A gap is at Γ. It passes over one filled level for every 20 anions, and up to as many empty ones that are spread over fewer than ten atoms. The optical permittivity is from r²SCAN in VASP.", "check_against_measurements": {"summary": "Barriers for holes were compared with 18 photoemission values from three groups, mostly of simple oxides on GaN. A change of insulator within one group's values was 0.63 eV off, against 1.03 eV for predicting no change, but among the metal oxides alone it was hardly better than predicting no change. Barriers for electrons failed the same check (1.6 eV off, no better than no change), and oxynitrides, the interface's own dipole and the other properties are unchecked.", "properties": {"barrier for holes": {"bar": "missed, with an error in a change of 0.63 eV, where 0.5 was allowed and predicting no change gives 1.03", "least_change_taken_as_resolved": "0.65 eV"}}, "failed": {"barrier for electrons": "an error in a change of 1.63 eV, against a bar of 0.50 and 1.60 for predicting no change"}}, "known_limit": "Against 12 measured cases on GaN and SiC, ten of this method's conduction edges were within about 0.8 eV, as often high as low. MgO's was about 3 eV too low, and that of an oxide of Al and Ti 1.5 eV too high. So a change in the barrier for electrons between insulators was no better than predicting none.", "caveats": ["By our own rule, a cell is partly crystallised if its cations' strongest Bragg peak is over half a perfect crystal's. Glassy ones have 0.15 to 0.4 of it, and some lie between.", "The hybrid's gaps of these glasses can miss those of real films by about 2 eV either way. Silica's is 9.9 eV against a measured 8.9 (Afanas'ev and Stesmans, 2000), and MgO's barriers on GaN are 2.3 eV for holes and 0.1 for electrons, against a measured 1.2 and 2.8 (Supardan and colleagues, 2019)."], "quench_ps": 13.8, "partly_crystallised": false, "density_g_cm3": 4.608, "optical_permittivity_zz": 4.062, "gap_ev": {"r2scan": 3.211, "hse06": 4.002, "dielectric_dependent_pbe0": 4.702, "dielectric_dependent_pbe0_with_vibrations": 4.637}, "cations": {"B": {"anions_around": 2.889, "median_bond_angstrom": 1.409}, "Y": {"anions_around": 6.486, "median_bond_angstrom": 2.317}}, "largest_force_left_ev_angstrom": 0.063, "structure_from_learned_potential": {"lattice_angstrom": [[11.521, 0.0, 0.0], [0.0, 11.521, 0.0], [0.0, 0.0, 11.521]], "sites_fractional": [["O", 0.5544, 0.9321, 0.6071], ["Y", 0.9541, 0.0581, 0.9731], ["Y", 0.0127, 0.1083, 0.3577], ["Y", 0.7278, 0.7637, 0.0118], ["O", 0.3374, 0.8324, 0.1524], ["O", 0.1857, 0.2417, 0.1219], ["Y", 0.6933, 0.9416, 0.7441], ["Y", 0.7406, 0.1274, 0.1943], ["B", 0.7505, 0.1564, 0.7995], ["Y", 0.2571, 0.2763, 0.5413], ["O", 0.5995, 0.0277, 0.1217], ["N", 0.3643, 0.6225, 0.9991], ["Y", 0.5362, 0.4034, 0.7387], ["Y", 0.7904, 0.4051, 0.9063], ["O", 0.5937, 0.6465, 0.5274], ["O", 0.3466, 0.4651, 0.1705], ["O", 0.6568, 0.783, 0.835], ["O", 0.7024, 0.2376, 0.0463], ["Y", 0.4848, 0.9333, 0.2297], ["O", 0.7745, 0.2674, 0.7757], ["Y", 0.4502, 0.6406, 0.1982], ["B", 0.0805, 0.9138, 0.7923], ["O", 0.2456, 0.2849, 0.9294], ["O", 0.5556, 0.7811, 0.0951], ["N", 0.2899, 0.7924, 0.6034], ["Y", 0.9959, 0.2932, 0.1246], ["O", 0.454, 0.2465, 0.8015], ["Y", 0.659, 0.4015, 0.1561], ["O", 0.9426, 0.4476, 0.7892], ["Y", 0.4611, 0.7854, 0.4946], ["N", 0.2217, 0.1333, 0.4112], ["O", 0.8394, 0.0723, 0.8145], ["Y", 0.9386, 0.5843, 0.1074], ["N", 0.3173, 0.7335, 0.8231], ["Y", 0.2207, 0.5996, 0.4918], ["N", 0.6215, 0.2775, 0.3061], ["O", 0.0886, 0.5253, 0.9731], ["Y", 0.4096, 0.8282, 0.9756], ["O", 0.9203, 0.2723, 0.553], ["Y", 0.4096, 0.4249, 0.9829], ["N", 0.9365, 0.1133, 0.1587], ["Y", 0.9934, 0.6299, 0.8067], ["Y", 0.5384, 0.1462, 0.9808], ["O", 0.4351, 0.2854, 0.4124], ["Y", 0.2058, 0.8081, 0.2941], ["O", 0.8131, 0.6996, 0.1835], ["B", 0.537, 0.2211, 0.3782], ["O", 0.0742, 0.9405, 0.3048], ["O", 0.8447, 0.8295, 0.3852], ["B", 0.3026, 0.7629, 0.7126], ["O", 0.8532, 0.6255, 0.94], ["N", 0.3944, 0.2457, 0.0713], ["Y", 0.2026, 0.581, 0.1089], ["N", 0.3701, 0.5177, 0.8058], ["O", 0.5606, 0.115, 0.4312], ["O", 0.7835, 0.8496, 0.6132], ["O", 0.5905, 0.3111, 0.5847], ["O", 0.7045, 0.4944, 0.7401], ["O", 0.1426, 0.2416, 0.6952], ["Y", 0.1021, 0.3687, 0.838], ["O", 0.592, 0.837, 0.3581], ["O", 0.3592, 0.4471, 0.6063], ["O", 0.0279, 0.0062, 0.5568], ["O", 0.0289, 0.2998, 0.3216], ["O", 0.0432, 0.8181, 0.7488], ["Y", 0.7172, 0.6774, 0.3528], ["Y", 0.933, 0.8587, 0.2123], ["Y", 0.2928, 0.1287, 0.8189], ["Y", 0.7109, 0.9574, 0.4674], ["N", 0.1103, 0.016, 0.8326], ["O", 0.9838, 0.2527, 0.9367], ["B", 0.3048, 0.0601, 0.3546], ["Y", 0.5603, 0.458, 0.4399], ["O", 0.5951, 0.4331, 0.9654], ["B", 0.3485, 0.6229, 0.8762], ["O", 0.7318, 0.095, 0.6041], ["B", 0.3023, 0.4964, 0.7036], ["O", 0.1813, 0.4154, 0.4044], ["O", 0.6391, 0.1124, 0.8153], ["O", 0.8608, 0.8975, 0.0325], ["B", 0.0936, 0.3987, 0.3223], ["Y", 0.326, 0.2825, 0.2514], ["O", 0.078, 0.4722, 0.2268], ["Y", 0.7101, 0.6746, 0.6808], ["N", 0.8999, 0.6367, 0.6366], ["Y", 0.5297, 0.1306, 0.6315], ["O", 0.7478, 0.4535, 0.4615], ["O", 0.3344, 0.1078, 0.6338], ["O", 0.8437, 0.4225, 0.103], ["O", 0.8142, 0.0922, 0.3728], ["Y", 0.7478, 0.2426, 0.4762], ["O", 0.1004, 0.7253, 0.4401], ["O", 0.0752, 0.7224, 0.1636], ["O", 0.3708, 0.0905, 0.2616], ["Y", 0.2181, 0.9814, 0.5519], ["Y", 0.9587, 0.8012, 0.5435], ["B", 0.2744, 0.2493, 0.042], ["N", 0.5993, 0.5492, 0.2693], ["N", 0.3472, 0.6745, 0.367], ["O", 0.3278, 0.9423, 0.395], ["Y", 0.8581, 0.4488, 0.617], ["O", 0.184, 0.5175, 0.6939], ["O", 0.4109, 0.0094, 0.9101], ["Y", 0.9688, 0.1436, 0.6747]]}, "structure_after_r2scan": {"lattice_angstrom": [[11.536, 0.033, 0.247], [0.033, 11.403, -0.09], [0.247, -0.09, 11.362]], "sites_fractional": [["O", 0.5433, 0.9362, 0.6098], ["Y", 0.9228, 0.0778, 0.9706], ["Y", 0.0131, 0.1284, 0.3603], ["Y", 0.7276, 0.7823, 0.0325], ["O", 0.3371, 0.8366, 0.1432], ["O", 0.1835, 0.2348, 0.1386], ["Y", 0.6526, 0.9472, 0.7639], ["Y", 0.7461, 0.1036, 0.1892], ["B", 0.7444, 0.1504, 0.7345], ["Y", 0.2541, 0.283, 0.544], ["O", 0.5907, 0.0194, 0.1083], ["N", 0.3853, 0.6154, 0.9967], ["Y", 0.5492, 0.3906, 0.7455], ["Y", 0.8034, 0.3636, 0.9001], ["O", 0.5943, 0.6434, 0.5397], ["O", 0.3406, 0.4595, 0.1638], ["O", 0.6283, 0.7875, 0.8622], ["O", 0.7363, 0.2084, 0.0265], ["Y", 0.4838, 0.926, 0.2337], ["O", 0.7997, 0.2628, 0.7307], ["Y", 0.4534, 0.6273, 0.1997], ["B", 0.0724, 0.9218, 0.8003], ["O", 0.2281, 0.2828, 0.9401], ["O", 0.5569, 0.7716, 0.1139], ["N", 0.2877, 0.788, 0.6108], ["Y", 0.0024, 0.3038, 0.1226], ["O", 0.4249, 0.2523, 0.7857], ["Y", 0.6651, 0.3923, 0.1551], ["O", 0.9481, 0.4491, 0.7882], ["Y", 0.4622, 0.7816, 0.5001], ["N", 0.2207, 0.1402, 0.4132], ["O", 0.8201, 0.0652, 0.8001], ["Y", 0.9403, 0.5947, 0.1031], ["N", 0.3179, 0.7317, 0.8325], ["Y", 0.22, 0.61, 0.4928], ["N", 0.6302, 0.263, 0.2966], ["O", 0.0942, 0.539, 0.967], ["Y", 0.4366, 0.8214, 0.9687], ["O", 0.9311, 0.2535, 0.5257], ["Y", 0.401, 0.4103, 0.9763], ["N", 0.9406, 0.1332, 0.1638], ["Y", 0.9932, 0.6356, 0.8061], ["Y", 0.5497, 0.1514, 0.9761], ["O", 0.442, 0.2776, 0.4118], ["Y", 0.2052, 0.818, 0.2904], ["O", 0.8139, 0.706, 0.1914], ["B", 0.5428, 0.2107, 0.3719], ["O", 0.0732, 0.9502, 0.3143], ["O", 0.8411, 0.8169, 0.4026], ["B", 0.3019, 0.7612, 0.7211], ["O", 0.8643, 0.6666, 0.9436], ["N", 0.385, 0.2275, 0.0602], ["Y", 0.2083, 0.5978, 0.0998], ["N", 0.3822, 0.5155, 0.7976], ["O", 0.5665, 0.1057, 0.4278], ["O", 0.7651, 0.8505, 0.6385], ["O", 0.5955, 0.3066, 0.5804], ["O", 0.7108, 0.4881, 0.7526], ["O", 0.1363, 0.2481, 0.6918], ["Y", 0.111, 0.3786, 0.8317], ["O", 0.5961, 0.8335, 0.3649], ["O", 0.3804, 0.451, 0.5904], ["O", 0.0213, 0.0013, 0.5681], ["O", 0.0296, 0.3204, 0.3176], ["O", 0.043, 0.8228, 0.7547], ["Y", 0.7193, 0.6634, 0.3631], ["Y", 0.931, 0.8683, 0.2323], ["Y", 0.2947, 0.1192, 0.8292], ["Y", 0.7075, 0.9491, 0.4787], ["N", 0.0977, 0.0262, 0.8417], ["O", 0.9738, 0.2615, 0.9269], ["B", 0.3054, 0.0641, 0.3564], ["Y", 0.556, 0.4519, 0.4502], ["O", 0.5889, 0.38, 0.9625], ["B", 0.3599, 0.619, 0.8747], ["O", 0.7311, 0.1001, 0.6131], ["B", 0.3211, 0.4945, 0.6923], ["O", 0.1858, 0.4253, 0.4005], ["O", 0.6276, 0.1483, 0.7881], ["O", 0.8314, 0.9334, 0.076], ["B", 0.0992, 0.4153, 0.3177], ["Y", 0.3267, 0.281, 0.2534], ["O", 0.0854, 0.4932, 0.2253], ["Y", 0.7067, 0.6733, 0.6998], ["N", 0.8948, 0.6361, 0.6404], ["Y", 0.5088, 0.1323, 0.6224], ["O", 0.7506, 0.451, 0.461], ["O", 0.32, 0.0981, 0.6373], ["O", 0.845, 0.4293, 0.0919], ["O", 0.8148, 0.0716, 0.3696], ["Y", 0.752, 0.2393, 0.469], ["O", 0.104, 0.7442, 0.4513], ["O", 0.0738, 0.7346, 0.1634], ["O", 0.378, 0.0923, 0.2641], ["Y", 0.2065, 0.9734, 0.5517], ["Y", 0.9493, 0.8073, 0.5572], ["B", 0.2644, 0.2393, 0.0477], ["N", 0.6003, 0.5366, 0.2716], ["N", 0.3491, 0.6811, 0.3653], ["O", 0.3254, 0.9444, 0.3943], ["Y", 0.8604, 0.4438, 0.6165], ["O", 0.2009, 0.5078, 0.6838], ["O", 0.4455, 0.003, 0.8816], ["Y", 0.9704, 0.1498, 0.6794]]}, "run_times": ["r²SCAN and HSE06 on the channel's crystal in our DFT code (4 atoms): 11 s on 16 vCPUs (Intel Xeon).", "melt, quench and vibrations of the glass with PET-MAD, 6 runs (104 atoms): 889 to 1,071 s each on 4 vCPUs (Intel Xeon).", "r²SCAN relaxation of the glass in our DFT code, 6 runs (104 atoms): 426 to 1,480 s each on 16 vCPUs (Intel Xeon).", "levels of the glass in our DFT code, once with HSE06 and twice with dielectric-dependent PBE0, 6 runs (104 atoms): 268 to 472 s each on 16 vCPUs (Intel Xeon).", "melt and quench of the insulator on the channel with PET-MAD, 10 runs (285 atoms): 493 to 1,374 s each on 16 vCPUs (AMD EPYC, Intel Xeon).", "r²SCAN relaxation of the stack in our DFT code, 10 runs (375 atoms): 441 to 1,314 s each on 16 vCPUs (Intel Xeon)."]}